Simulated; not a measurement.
{"formula": "CaNi2B2", "space_group": "C2/c", "property": "relaxed structure and formation energy", "method": {"name": "r²SCAN", "program": "dft", "known_error": "On alloys and other crystals with few anions or none in our tests, it missed measured formation enthalpies by 0.05 eV per atom and volumes by 1.5% on average. Its competing phases and elements may have used one too. Put on one zero, their energies agreed within 0.13 meV per atom in nine of ten, but about one magnetic run in fifty ended in another state."}, "notes": ["A learned potential took the relaxation's first steps, and DFT finished it. No distortion of lower symmetry was looked for, except any that an order of spins or orbitals brings, so the crystal may be unstable against one.", "The hull is built from a list of measured and predicted phases of these elements, in the same method. Most of those were relaxed by a learned potential and then loosely by DFT, which in a few left the potential's cell as it was.", "In our tests the cohesive energies of 22 transition metals missed by 0.4 eV per atom on average, and a compound carries its elements' errors in proportion.", "The states at the Fermi level are averaged over about 0.1 eV.", "The formation energy is relative to fcc Ca, ferromagnetic fcc Ni and α-rhombohedral B.", "Our list of phases has no other structure of this formula, so none was compared."], "structure": {"cell": {"a": 8.419, "b": 5.31, "c": 6.795, "beta": 127.11}, "sites": [["Ca", "4e", 0, 0.123, 0.25], ["Ni", "8f", 0.1239, 0.4076, 0.7024], ["B", "8f", 0.1731, 0.3302, 0.0269]], "relaxed_in": "r²SCAN", "before_relaxation": {"source": "a calculated one, made by putting other elements into a structure from the Materials Project or the Crystallography Open Database and relaxing it with the learned potential PET-OMat", "space_group": "C2/c", "cell": {"a": 8.436, "b": 5.317, "c": 6.826, "beta": 127.06}, "sites": [["Ca", "4e", 0, 0.1215, 0.25], ["Ni", "8f", 0.1257, 0.4061, 0.7021], ["B", "8f", 0.1716, 0.3289, 0.0238]]}}, "values": {"formation_energy_eV_per_atom": -0.413, "energy_above_hull_meV_per_atom": 0, "cohesive_energy_eV_per_atom": 5.17, "band_gap_eV": 0.0, "states_at_fermi_level_per_eV_per_atom": 0.21, "unenhanced_sommerfeld_coefficient_mJ_per_K2_per_mol_of_atoms": 0.49, "density_g_per_cm3": 4.91, "volume_Å3_per_atom": 12.11, "magnetic_order": "none", "dimensions_of_bonding": 3, "is_polar": false, "nearest_neighbours_Å": {"B–B": 1.76, "Ni–B": 2.02, "Ca–B": 2.69}, "neighbours": {"Ca": "6 B (2 at 2.69, 2 at 2.85 and 2 at 2.88 Å) and 10 Ni at 2.79 to 3.31 Å [2 more B at 3.28 Å]", "Ni": "4 B (1 at 2.02, 2 at 2.03 and 1 at 2.04 Å), 2 Ni at 2.44 and 2.53 Å and 5 Ca at 2.79 to 3.31 Å [2 more Ni at 3.21 Å]", "B": "1 B at 1.76 Å, 4 Ni (1 at 2.02, 2 at 2.03 and 1 at 2.04 Å) and 3 Ca (1 at 2.69, 1 at 2.85 and 1 at 2.88 Å)"}, "shortest_distances_of_other_pairs_Å": {"Ca–Ca": 3.64}, "lowest_mixture_of_other_formulas": [{"formula": "CaNi3B2", "space_group": "P6_422", "share_of_atoms": 0.45, "formation_energy_eV_per_atom": -0.359, "structure_is_by_analogy": true}, {"formula": "Ca3Ni7B2", "space_group": "R-3m", "share_of_atoms": 0.3, "formation_energy_eV_per_atom": -0.316, "structure_is_from": "the Materials Project"}, {"formula": "CaB4", "space_group": "P4/mbm", "share_of_atoms": 0.25, "formation_energy_eV_per_atom": -0.466, "structure_is_from": "the Materials Project"}], "energy_above_that_mixture_meV_per_atom": -40}, "notes_on_the_results": {"notes": ["The relaxed crystal is itself among the listed phases, one from our own calculations.", "No lower state came from starting with parallel spins.", "It has no gap, as the valence and conduction bands overlap, by at least 0.51 eV."]}, "run_times": {"relaxation_and_ground_state": ["The learned potential PET-OMat, first guess at the structure, which DFT may not use (10 atoms): 11 s on 4 vCPUs (AMD EPYC).", "r²SCAN single point, 2 runs (10 atoms): 13 s (84 k-points, spin-polarised) and 18 s (294 k-points, light settings) on 4 vCPUs (AMD EPYC).", "r²SCAN single point, 3 runs (10 atoms): from 9 s (294 k-points, spin-polarised, light settings) to 14 s (720 k-points) on 16 vCPUs (AMD EPYC), summing to 33 s.", "r²SCAN relaxation (10 atoms, 336 k-points, 5 steps): 13 s on 16 vCPUs (AMD EPYC).", "r²SCAN single point with band energies, 3 runs (10 atoms, 384 k-points): from 15 s (bands at 490 k-points) to 20 s (bands at 887 k-points) on 16 vCPUs (AMD EPYC), summing to 53 s.", "r²SCAN single point with band energies, 2 runs (10 atoms, 384 k-points): 19 s (bands at 41 k-points) and 20 s (bands at 30 k-points) on 4 vCPUs (AMD EPYC).", "Together these used 32 vCPU-minutes."]}}